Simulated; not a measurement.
{"formula": "Na2Ba2UO2S4", "space_group": "P-1", "property": "point defect", "of": {"defect": "Ho on Na's site"}, "method": {"name": "HSE06 supercell at one k-point, with the atoms held where r²SCAN left them after a search in PBEsol, and corrected for its size, with the 4f electrons of Ho held in the core, as many as Ho³⁺ has", "program": "VASP 6.6.1, with our DFT code for the band gap and the permittivities, and pydefect 0.10.1 for the correction", "known_error": "This sort of defect wasn't checked systematically, but donors' levels deeper than 0.1 eV were 0.3 eV from measured ones on average, and anion vacancies' 0.5 eV; any level at which the 4f shell of Ho gains or loses an electron is missing, and so is any charge that needs one."}, "notes": ["Charges from +2 to 0 were calculated, in a supercell of 55 atoms whose images lie 10.6 Å apart. There, at one mean-value k-point, away from Γ, VASP relaxed ten defect structures with PBEsol, and then, with r²SCAN, the best at each charge that the defect held. A relaxation stops, often at its first step in the second functional, once it is predicted to gain under 4 meV more in the first or 8 meV in the second, and that gain is counted. One that runs out of steps may have up to 50 meV left. The size correction (after Kumagai and Oba) uses a static permittivity of 10.6 to 15.3 by axis.", "The remaining notes are on the crystal's structure and ground state.", "The gap in r²SCAN is typically 20 to 30% too narrow, by our tests."], "caution": "Some of these results are doubtful; see the notes after them.", "values": {"stable_charges": null, "transition_levels": null}, "structure": {"cell": {"a": 6.394, "b": 6.744, "c": 6.793, "alpha": 81.21, "beta": 67.13, "gamma": 72.77}, "sites": [["Na", "2i", 0.1291, 0.4063, 0.2104], ["Ba", "2i", 0.4187, 0.8095, 0.3247], ["U", "1a", 0, 0, 0], ["O", "2i", 0.2353, 0.0845, 0.0445], ["S", "2i", 0.1016, 0.1988, 0.6177], ["S", "2i", 0.319, 0.6576, 0.8196]], "relaxed_in": "r²SCAN", "starting_structure": "a measured one from the Crystallography Open Database"}, "ground_state": {"method": "r²SCAN", "program": "our DFT code", "energy_above_hull_meV_per_atom": 0, "magnetic_order": "none"}, "notes_on_the_results": {"notes": ["VASP then ran HSE06 on three of the defect's structures and on the perfect cell, with the atoms held. Those are the states that were stable in r²SCAN or might become so, and the hybrid hasn't tested any other charge. The valence-band top is the perfect cell's highest level, moved by r²SCAN's step from its k-point to the true top, and the gap of 2.6 eV is HSE06's by our DFT code. These values leave out spin–orbit coupling, which narrows the ground state's gap by 0.07 eV.", "Its levels in HSE06 aren't settled, since not every run finished soundly.", "Counting from the valence-band top, the study from r²SCAN's energies, in the same gap, has (+2/+1) at 1.09 eV; (+1/0) not settled.", "These further numbers aren't settled. By HSE06's own states, at +2 and +1, (+2/+1) lies 0.93 eV above the valence-band top."]}, "run_times": {"this_property": ["Our DFT code, r²SCAN single point (11 atoms, 36 k-points): 7 s on 4 vCPUs (AMD EPYC).", "Our DFT code, HSE06 single point with band energies (11 atoms, 75 k-points, bands at 4 k-points): 3.0 min on 32 vCPUs (AMD EPYC).", "Our DFT code, r²SCAN single point with band energies (11 atoms, 80 k-points, bands at 4 k-points): 20 s on 4 vCPUs (AMD EPYC).", "Our DFT code, r²SCAN DFPT Γ-point phonons, permittivity and Born charges with their ground state (11 atoms, 120 k-points, 288-point k-mesh for the field's response in a reduced basis, 8×8×8 k-mesh for the sum of the electric susceptibility): 7.3 min on 16 vCPUs (AMD EPYC).", "pydefect, finite-size charge corrections, 9 runs: 2 to 3 s each on 4 vCPUs (AMD EPYC), summing to 20 s.", "Its runs, timed or not, include those on the perfect crystal, and the semilocal search for the defect's structures."]}}